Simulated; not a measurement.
{"formula": "Pd14InTe", "space_group": "P4/mmm", "property": "plasma frequency and Fermi velocity", "method": {"name": "r²SCAN", "program": "The DFT code and BoltzTraP2 26.3.1", "known_error": "In our tests on 28 metals, its plasma frequencies missed the measured ones by 13% in the median and were mostly too high, most of all in the magnets Fe and FeSn, at 1.7 and 2.6 times the measured."}, "notes": ["BoltzTraP2 interpolated the bands from 1377 irreducible k-points. The sums over the Fermi surface are at 300 K, without spin–orbit coupling. The plasma frequency is Drude's, unscreened. All electrons are taken to have one mean free path λ, which isn't calculated. Correlations that make electrons heavier are left out."], "structure": {"cell": {"a": 5.721, "c": 7.605}, "sites": [["Pd", "1a", 0, 0, 0], ["Pd", "1c", 0.5, 0.5, 0], ["Pd", "2e", 0, 0.5, 0.5], ["Pd", "2f", 0, 0.5, 0], ["Pd", "8r", 0.2504, 0.2504, 0.2482], ["In", "1b", 0, 0, 0.5], ["Te", "1d", 0.5, 0.5, 0.5]], "relaxed_in": "r²SCAN", "starting_structure": "a calculated one from the Alexandria database"}, "values": {"plasma_frequency_eV": 3.32, "rms_fermi_velocity_1e5_m_per_s": 2.82, "resistivity_times_mean_free_path_1e-16_ohm_m2": 14.4, "lowest_plasma_frequency_eV": 3.18, "highest_plasma_frequency_eV": 3.57, "resistivity_times_mean_free_path_along_best_axis_1e-16_ohm_m2": 12.5, "resistivity_times_mean_free_path_along_worst_axis_1e-16_ohm_m2": 15.7}, "ground_state": {"method": "r²SCAN", "program": "dft", "energy_above_hull_meV_per_atom": 22, "magnetic_order": "none"}, "notes_on_the_results": {"notes": ["The plasma frequency is 3.18 eV in the ab plane and 3.57 along c, with a root mean square of 3.32. On their own k-mesh, these sums have 0.83 states per eV and atom at the Fermi level.", "The resistivity times λ is 15.7 × 10⁻¹⁶ Ω m² in the ab plane and 12.5 along c, with a harmonic mean of 14.4."]}, "run_times": {"this_property": ["r²SCAN single point with band energies, 11 runs (16 atoms, 245 k-points): from 7 s (bands at 40 k-points) to 1.9 min (bands at 320 k-points) on 16 vCPUs, summing to 8.3 min.", "BoltzTraP2, band interpolation and Boltzmann transport, 5 runs (16 atoms, 14 bands): from 4 s (40 irreducible k-points) to 19 s (1,377 irreducible k-points) on 4 vCPUs (AMD EPYC), summing to 41 s.", "Together these used 2.3 vCPU-hours."]}}